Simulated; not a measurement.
{"formula": "Mg2Ag5Au5", "space_group": "C2/m", "property": "optical response and colour of a metal", "method": {"name": "r²SCAN", "program": "dft", "known_error": "In our tests on 21 metals, its reflectance near 633 nm missed the measured one by 4 percentage points in the median, but by 19 to 28 in copper, TiN and AuAl₂, and in an earlier test by 38 in VN."}, "notes": ["The spectrum is that of independent particles, without local fields or spin–orbit coupling. The free electrons' damping isn't calculated, but taken as 0.1 eV. The transitions between bands are smeared by 0.1 eV, and their lifetimes, which would smooth peaks and dips, are left out.", "A reflectance is a flat surface's at normal incidence, and the colour is that of its mirror reflection in daylight. They and ε are means over polarisations. The film is free-standing and has that mean ε, and the sunlight is AM1.5G. The sphere is far smaller than the wavelength, and a value for a range is a mean over photon energy.", "r²SCAN puts the filled d bands of Ag and Au too high, so any transitions from them begin too low, in a true metal by some tenths of an eV.", "The lowest plasmon is taken as the first energy at which ε₁ rises through zero with an ε₂ under 2, or under 5 if that zero is sharp."], "values": {"unscreened_plasma_energy_of_free_electrons_eV": 6.92, "least_unscreened_plasma_energy_over_polarisations_eV": 6.51, "polarisation_of_plasmon_and_onset": "none, as they are those of the mean ε", "lowest_plasmon_eV": null, "interband_onset_eV": null, "reflectance_percent": {"450 nm": 59, "550 nm": 79, "633 nm": 88, "650 nm": 88}, "permittivity_at_633_nm": {"ε1": -16, "ε2": 4.9}, "interband_ε2": {"0.5 eV": 133, "0.75 eV": 60, "1 eV": 25, "1.25 eV": 13, "1.5 eV": 7.7, "2 eV": 4.1, "3 eV": 5.1, "5 eV": 4.0}, "plasmonic_quality_−ε1/ε2_at_633_nm": 3.4, "colour_CIELAB": {"L*": 91, "a*": 1, "b*": 16, "C*": 16}, "sunlight_absorbed_by_an_opaque_piece_percent": 17, "daylight_through_a_10_nm_film_percent": 48, "width_of_hyperbolic_range_eV": 0.0, "absorption_of_a_small_sphere_in_water_um2_per_um3": {"400 to 700 nm": 32, "700 to 1350 nm": 1.3}, "mean_interband_ε2_from_800_to_2500_nm": 39}, "structure": {"cell": {"a": 12.164, "b": 4.156, "c": 9.18, "beta": 116.12}, "sites": [["Mg", "4i", 0.4156, 0, 0.7536], ["Ag", "2a", 0, 0, 0], ["Ag", "4i", 0.0843, 0, 0.7499], ["Ag", "4i", 0.1644, 0, 0.4987], ["Au", "2d", 0, 0.5, 0.5], ["Au", "4i", 0.2443, 0, 0.252], ["Au", "4i", 0.3379, 0, 0.0055]], "relaxed_in": "r²SCAN", "starting_structure": "a calculated one from the Alexandria database"}, "ground_state": {"method": "r²SCAN", "program": "dft", "energy_above_hull_meV_per_atom": 40, "magnetic_order": "none"}, "notes_on_the_results": {"notes": ["The free electrons' plasma energy is 6.92 eV (7.2 at 38° from c, 7.1 along b and 6.5 at 11° from a). The mean ε₁ first rises through zero at 6.90 eV, but with an ε₂ of 2.8 that is too damped to count as a plasmon. With such a loss a zero counts only if its width is under a fifth of its energy, and this one's width is more than that energy. The mean ε has no plasmon up to 22 eV.", "Up to 8 eV, the mean ε₂ of the transitions between bands has a local peak of 5.8 at 3.7 eV. It is already over 1 at 0.3 eV, the lowest energy that is looked at, so no onset is given.", "At 633 nm, depending on the polarisation, the reflectance runs from 86 to 89%, a contrast of 3 points.", "The absorption of a small sphere of it in water has no strong, clear peak between 0.5 and 5 eV, but rises to 100 μm² per μm³ by 5 eV. The sphere's plasmon needs ε₁ near −3.5 and a small ε₂.", "From 6.64 eV to 7.29 eV, ε₁ is negative for one polarisation and positive for another. But to count as hyperbolic it has to be larger in size than ε₂ in both, and no such range is 0.05 eV wide. Within that stretch it comes nearest at 7.00 eV, where ε is −0.11 + 2.8i at 9° from c and 0.11 + 2.7i nearly perpendicular to the bc plane."]}, "run_times": {"this_property": ["r²SCAN single point with independent-particle optics (12 atoms, 288 k-points, 169 bands, k·p interpolation between the k-points): 67 s on 16 vCPUs (AMD EPYC)."]}}